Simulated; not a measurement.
{"formula": "OsO2F3", "space_group": "P2_1/c", "property": "electric field gradients and quadrupole couplings", "method": {"name": "r²SCAN+rVV10", "program": "dft", "known_error": "These runs use's own PAW data, which differ from the ground state's."}, "notes": ["The gradients are for atoms at rest. Vzz is the tensor's principal value of largest size. A coupling is the size of eQVzz/h, for the isotope's tabulated quadrupole moment Q (Stone, IAEA, INDC(NDS)-0833, 2021). A site's number counts its element's sites in the structure's order.", "Spin–orbit coupling is left out, which can move the gradients at and beside Os. In our tests it moved some heavy elements' by next to nothing, and Bi's in Bi₂Se₃ by over half."], "caution": "The crystal's structure or ground state is in some doubt; see the notes after the results.", "structure": {"cell": {"a": 5.327, "b": 9.781, "c": 12.087, "beta": 99.85}, "sites": [["Os", "4e", 0.0305, 0.2447, 0.4956], ["Os", "4e", 0.3527, 0.5089, 0.2246], ["O", "4e", 0.2751, 0.1632, 0.4595], ["O", "4e", 0.4017, 0.0743, 0.848], ["O", "4e", 0.491, 0.6618, 0.2541], ["O", "4e", 0.4467, 0.5687, 0.8493], ["F", "4e", 0.0193, 0.565, 0.2325], ["F", "4e", 0.0925, 0.6634, 0.638], ["F", "4e", 0.1107, 0.1587, 0.6504], ["F", "4e", 0.1885, 0.0942, 0.0528], ["F", "4e", 0.1982, 0.5851, 0.0576], ["F", "4e", 0.2597, 0.7023, 0.449]], "relaxed_in": "r²SCAN+rVV10", "starting_structure": "a calculated one from the Materials Project"}, "values": {"sites": {"Os1": {"Vzz_1e21_V_per_m2": 12.2, "asymmetry": 0.68, "Vzz_axis": "at 17° to its shortest bond (to O)", "isotope": "189Os", "quadrupole_coupling_size_MHz": 253, "highest_NQR_line_MHz": 136}, "Os2": {"Vzz_1e21_V_per_m2": -38.4, "asymmetry": 0.41, "Vzz_axis": "towards a neighbouring O", "isotope": "189Os", "quadrupole_coupling_size_MHz": 799, "highest_NQR_line_MHz": 411}, "O1": {"Vzz_1e21_V_per_m2": -9.2, "asymmetry": 0.1, "isotope": "17O", "quadrupole_coupling_size_MHz": 5.69, "highest_NQR_line_MHz": 1.7}, "O2": {"Vzz_1e21_V_per_m2": -3.95, "asymmetry": 0.35, "isotope": "17O", "quadrupole_coupling_size_MHz": 2.44, "highest_NQR_line_MHz": 0.716}, "O3": {"Vzz_1e21_V_per_m2": -4.33, "asymmetry": 0.33, "isotope": "17O", "quadrupole_coupling_size_MHz": 2.68, "highest_NQR_line_MHz": 0.788}, "O4": {"Vzz_1e21_V_per_m2": 4.71, "asymmetry": 0.21, "isotope": "17O", "quadrupole_coupling_size_MHz": 2.92, "highest_NQR_line_MHz": 0.867}, "F1": {"Vzz_1e21_V_per_m2": 15.0, "asymmetry": 0.07}, "F2": {"Vzz_1e21_V_per_m2": 18.1, "asymmetry": 0.64}, "F3": {"Vzz_1e21_V_per_m2": 17.1, "asymmetry": 0.51}, "F4": {"Vzz_1e21_V_per_m2": 18.4, "asymmetry": 0.68}, "F5": {"Vzz_1e21_V_per_m2": 16.1, "asymmetry": 0.27}, "F6": {"Vzz_1e21_V_per_m2": 7.13, "asymmetry": 0.43}}}, "ground_state": {"method": "r²SCAN+rVV10", "program": "dft", "energy_above_hull_meV_per_atom": 22, "magnetic_order": "none"}, "notes_on_the_results": {"notes": ["By Löwdin's projections in the DFT code, Os1's d orbitals hold 5.43 electrons, and dxy + dx²−y² − (dxz + dyz)/2 − dz² is +0.77, with z along the axis of Vzz; Os2's d orbitals hold 5.32 electrons, and dxy + dx²−y² − (dxz + dyz)/2 − dz² is +0.02, with z along the axis of Vzz. These counts move charge from anions to cations, so they compare only between sites with like neighbours, and to about 0.03 electron. A positive imbalance makes Vzz more positive, but uneven p orbitals, which aren't counted, often outweigh it.", "We haven't compared a gradient at Os1 and Os2 with measurement, so the known error doesn't cover it.", "The remaining notes are on the crystal's structure and ground state.", "In our tests on crystals of molecules, so narrow a gap in r²SCAN+rVV10 was typically 25 to 40% narrower than HSE06's."]}, "run_times": {"this_property": ["r²SCAN+rVV10 single point with electric field gradients (48 atoms, 72 k-points): 52 s on 4 vCPUs (Intel Xeon).", "r²SCAN+rVV10 single point (48 atoms, 72 k-points): 34 s on 16 vCPUs (AMD EPYC).", "Together these used 13 vCPU-minutes."]}}